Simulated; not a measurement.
{"formula": "Li6Ge2O7", "space_group": "P2_1/c", "property": "orbital make-up of the electronic states", "method": {"name": "r²SCAN, with Löwdin's projections of the states", "program": "our DFT code", "known_error": "In our tests on 61 crystals, our DFT code and VASP agreed within 0.05 eV on a centre and 1 point on a share nine times in ten, but another choice of orbitals often changes a share by 10 to 60% of itself, and typically moves a centre by 0.1 eV, or by 0.3 for an early metal's d and 0.7 for a metal's p."}, "notes": ["Our DFT code projects the states on free atoms' orbitals, made orthogonal by Löwdin's method, and our own script averages over energy, so counts and shares are approximate.", "A shell's centre is the mean energy of the middle 80% of its filled states, over all its element's atoms, and its marks are the means around their 10% and 90% points. Its count includes its share of the bonds, so a formally empty shell has one too.", "What a shell has below the lowest energy that is counted, as in the 2s bands of N, O and F, is left out, so its count can be short.", "Energies are from the valence-band top, and states are counted down to −12 eV, or −17 for Ge 4s. A shell may have gaps between its marks, so its centre is a mean and needn't be a level. Weight in a distant band can pull a mark far out, and the centre too.", "The shares of the highest filled and the lowest empty state are means over any states that are degenerate with them. Those within 0.3 eV can differ, since a flatter band nearby can outweigh that state.", "The remaining notes are on the crystal's structure and ground state.", "The gap in r²SCAN is typically 20 to 30% too narrow, by our tests."], "caution": "Some of these results are doubtful; see the notes after them.", "values": {"filled_shells": {"Ge 4s": {"electrons_per_atom": 0.5, "centre_eV": -6.23, "lower_mark_eV": -7.0, "upper_mark_eV": -5.1}, "Ge 4p": {"electrons_per_atom": 1.0, "centre_eV": -3.32, "lower_mark_eV": -4.5, "upper_mark_eV": -2.0}, "O 2p": {"electrons_per_atom": 5.2, "centre_eV": -1.63, "lower_mark_eV": -4.3, "upper_mark_eV": -0.3}}, "shares_within_0.3_eV_of_the_valence_band_top_percent": {"O 2p": 98, "the rest": 2}, "shares_within_0.3_eV_of_the_conduction_band_bottom_percent": {"O 2p": 16, "Ge 4s": 14, "Ge 4p": 1, "the rest": 68}, "shares_of_the_highest_filled_state_percent": {"O 2p": 99, "the rest": 1}, "shares_of_the_lowest_empty_state_percent": {"Ge 4s": 14, "O 2p": 13, "Ge 4p": 1, "the rest": 72}}, "structure": {"cell": {"a": 8.054, "b": 5.271, "c": 15.931, "beta": 117.36}, "sites": [["Li", "4e", 0.0079, 0.1936, 0.4568], ["Li", "4e", 0.1267, 0.6677, 0.257], ["Li", "4e", 0.1764, 0.0138, 0.3788], ["Li", "4e", 0.2604, 0.6471, 0.4844], ["Li", "4e", 0.3451, 0.1292, 0.8842], ["Li", "4e", 0.3987, 0.7121, 0.195], ["Ge", "4e", 0.1568, 0.1712, 0.1696], ["Ge", "4e", 0.44, 0.1488, 0.5871], ["O", "4e", 0.0198, 0.6773, 0.9288], ["O", "4e", 0.1291, 0.2285, 0.7675], ["O", "4e", 0.1609, 0.6564, 0.6605], ["O", "4e", 0.2671, 0.2219, 0.9825], ["O", "4e", 0.3362, 0.7311, 0.3802], ["O", "4e", 0.3826, 0.2115, 0.6845], ["O", "4e", 0.4431, 0.6802, 0.0894]], "relaxed_in": "r²SCAN", "starting_structure": "a calculated one from the Materials Project"}, "ground_state": {"method": "r²SCAN", "program": "our DFT code", "energy_above_hull_meV_per_atom": 6, "magnetic_order": "none"}, "notes_on_the_results": {"notes": ["The rest of the states lies in shells that aren't named, such as most elements' outer s, or in no orbital, as between the atoms. At the conduction-band bottom it is so large that the named shells are a poor description. Most metals' empty p shells aren't projected on, so their neighbours' counts and shares take in part of that weight."]}, "run_times": {"this_property": ["Our DFT code, r²SCAN single point with density of states (60 atoms, 45 k-points, 308-point k-mesh for the density of states): 90 s on 16 vCPUs (AMD EPYC)."]}}